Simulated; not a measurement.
{"formula": "Pb2(BO3)Br", "space_group": "P321", "property": "Seebeck coefficient against doping and temperature", "of": {"carriers": "electrons"}, "method": {"name": "Boltzmann equation at a constant relaxation time, on r²SCAN's bands with spin–orbit coupling", "program": "The DFT code and BoltzTraP2 26.3.1", "known_error": "In our only tests with gaps over 1 eV in r²SCAN, on three oxides and TiCoSb, whose gaps reach 2.2 eV, it fell short of all 14 measured coefficients, typically by a third."}, "notes": ["BoltzTraP2 interpolated the bands from 226 k-points that symmetry leaves distinct, and misses further points near the edges by about 2 meV.", "Each mass is that of one parabolic band with as many electrons and the same conductivity or Seebeck coefficient.", "The values without an axis are for grains of all orientations side by side.", "While one sign of carrier conducts, the coefficient depends on how the relaxation time changes with energy, and not on its length. The second set of values has scattering in proportion to the density of states, which in doped crystals missed measurements by more, nearly always falling short, and sometimes had the wrong sign.", "The highest power factor is sought among the dopings of 10¹⁷ to 10²¹ per cm³ that give the coefficient the carriers' own sign, and leave the Fermi level within 0.5 eV of the gap.", "Doping only moves the Fermi level in the static crystal's bands, which is crude at 10²¹ per cm³. Phonon drag and polarons are left out, and whether the crystal can be so doped or so heated isn't calculated.", "The remaining notes are on the crystal's structure and ground state.", "The gap in r²SCAN is typically 20 to 30% too narrow, by our tests.", "With spin–orbit coupling a gap in r²SCAN is usually too narrow, so it needn't be nearer the real one than the gap without."], "values": {"net_doping_per_cm3": [1e+18, 1e+19, 1e+20, 1e+21], "seebeck_coefficient_microvolt_per_K": {"300 K": [-600, -402, -214, -73], "600 K": [-695, -497, -301, -124], "900 K": [-741, -542, -345, -155]}, "seebeck_coefficient_with_scattering_by_density_of_states_microvolt_per_K": {"300 K": [-542, -345, -164, -36], "600 K": [-635, -438, -244, -79], "900 K": [-687, -489, -293, -112]}, "seebeck_coefficient_by_axis_microvolt_per_K": {"a": {"300 K": [-598, -401, -211, -63], "600 K": [-686, -487, -292, -116], "900 K": [-732, -534, -337, -150]}, "c": {"300 K": [-601, -405, -220, -85], "600 K": [-706, -508, -313, -134], "900 K": [-750, -552, -354, -161]}}, "conductivity_over_relaxation_time_1e18_per_ohm_m_s": {"300 K": [0.024, 0.23, 2.3, 21], "600 K": [0.022, 0.22, 2.1, 20], "900 K": [0.019, 0.19, 1.9, 17]}, "conductivity_over_relaxation_time_by_axis_1e18_per_ohm_m_s": {"a": {"300 K": [0.021, 0.21, 2.0, 17], "600 K": [0.018, 0.18, 1.8, 15], "900 K": [0.016, 0.16, 1.5, 13]}, "c": {"300 K": [0.029, 0.29, 2.8, 29], "600 K": [0.028, 0.28, 2.8, 28], "900 K": [0.027, 0.27, 2.7, 25]}}, "fermi_level_above_the_conduction_band_bottom_eV": {"300 K": [-0.12, -0.06, 0.01, 0.14], "600 K": [-0.29, -0.17, -0.04, 0.12], "900 K": [-0.49, -0.31, -0.12, 0.09]}, "conductivity_mass_in_electron_masses": {"300 K": [1.2, 1.2, 1.2, 1.3], "600 K": [1.3, 1.3, 1.3, 1.4], "900 K": [1.5, 1.5, 1.5, 1.6]}, "seebeck_mass_in_electron_masses": {"300 K": [2.3, 2.3, 2.3, 2.5], "600 K": [2.4, 2.4, 2.4, 2.4], "900 K": [2.3, 2.3, 2.3, 2.1]}, "highest_power_factor_over_relaxation_time_1e10_W_per_m_K2_s": {"300 K": 13, "600 K": 31, "900 K": 42}, "doping_at_that_power_factor_per_cm3": {"300 K": 4e+20, "600 K": 7e+20, "900 K": 8e+20}, "seebeck_coefficient_at_that_power_factor_microvolt_per_K": {"300 K": -122, "600 K": -154, "900 K": -173}, "gap_of_these_bands_eV": 3.33}, "structure": {"cell": {"a": 4.99, "c": 6.79}, "sites": [["Pb", "2d", "1/3", "2/3", 0.21], ["B", "1a", 0, 0, 0], ["O", "3e", 0.7238, 0, 0], ["Br", "1b", 0, 0, 0.5]], "relaxed_in": "r²SCAN", "starting_structure": "a calculated one from the Open Quantum Materials Database"}, "ground_state": {"method": "r²SCAN", "program": "dft", "energy_above_hull_meV_per_atom": 0, "magnetic_order": "none"}, "notes_on_the_results": {"notes": ["The bands have a gap of 3.33 eV, against a gap of 3.70 eV without spin–orbit coupling.", "Within 0.3 eV of their bottom, the conduction bands have minima at a point near k = (0.46, 0, 0.07) (6 valleys, in one spin–orbit branch) and at a point near k = (0, 0, 0.12) (2 valleys, in one spin–orbit branch, 0.20 eV higher). Here k is in the reciprocal axes of the conventional cell. Valleys with a barrier of under 15 meV between them count as one. Where the coupling parts the spins, a valley that is named for a point may lie beside it."]}, "run_times": {"this_property": ["r²SCAN+SOC single point with band energies, 3 runs (7 atoms, 100 k-points): from 7 s (bands at 38 k-points) to 17 s (bands at 171 k-points) on 16 vCPUs (AMD EPYC), summing to 37 s.", "BoltzTraP2, band interpolation and Boltzmann transport (7 atoms, 12 bands, 226 irreducible k-points): 10 s on 4 vCPUs (Intel Xeon).", "BoltzTraP2, band interpolation and search for valleys (7 atoms, 12 bands, 226 irreducible k-points): 4 s on 4 vCPUs (Intel Xeon).", "Together these used 11 vCPU-minutes."]}}